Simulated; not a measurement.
{"formula": "BaSrNb4O12", "space_group": "P4/mmm", "property": "large polarons", "method": {"name": "r²SCAN, by Fröhlich's model and Feynman's solution of it, from the band masses, the Born charges and the vibrations at Γ", "program": "dft", "known_error": "In our tests on six simple semiconductors and halides, the electrons' coupling lay within 20% of the value that follows from measurements in five (listed by Devreese, arXiv:cond-mat/0004497) and was half of it in CuCl (whose measured phonon we took from memory), and holes, edges of d or f bands and compounds of Pb, Bi or Po weren't tested."}, "notes": ["Masses are in electron masses, at the polar phonons' energy from each band edge, and α is the Fröhlich coupling. The model leaves out short-range forces, which can trap a carrier whatever its α.", "The remaining notes are on the crystal's structure and ground state.", "The gap in r²SCAN is typically 20 to 30% too narrow, by our tests."], "caution": "Some of these results are doubtful; see the notes after them.", "structure": {"cell": {"a": 5.622, "c": 7.949}, "sites": [["Ba", "1a", 0, 0, 0], ["Sr", "1d", 0.5, 0.5, 0.5], ["Nb", "4i", 0, 0.5, 0.252], ["O", "2e", 0, 0.5, 0.5], ["O", "2f", 0, 0.5, 0], ["O", "8r", 0.2518, 0.2518, 0.2546]], "relaxed_in": "r²SCAN", "starting_structure": "a calculated one from the Materials Project"}, "values": {"electron_frohlich_coupling": null, "electron_polaron_binding_meV": null, "electron_polaron_mass_m_e": null, "hole_frohlich_coupling": null, "hole_polaron_binding_meV": null, "hole_polaron_mass_m_e": null, "mean_longitudinal_polar_phonon_meV": null}, "ground_state": {"method": "r²SCAN", "program": "dft", "energy_above_hull_meV_per_atom": 86, "magnetic_order": "none"}, "notes_on_the_results": {"notes": ["A vibration at Γ is imaginary, at 198i cm⁻¹, so the crystal would distort. That vibration's kinetic energy is 67% O and 33% Nb.", "ε∞ is 5.78. What follows is for the undistorted crystal, and leaves out any vibration that stays imaginary with the long wave's own field. By the others, 1/ε∞ − 1/ε₀, as a mean over directions, is 0.189, which is over 1/ε∞, as it can be only in an unstable crystal. The longitudinal polar modes that screen most lie between 49 and 105 meV. Of all this, only ε∞ counts as a value.", "Electrons: the conductivity mass is 0.43, and α uses ⟨√m⟩² = 0.54, over 3 bands. Summed over the polar modes, α is 1.77, and with a mean phonon of 87 meV the length √(ħ/2mω) is 9.0 Å. The polaron is bound by 157 meV, and its mass is 0.60. The bands' mixing, which is left out, would make the polaron heavier. By direction and band, the masses run from about 0.29 to 6.3 or more, so one mass stands for them only roughly. None of these numbers for the electrons counts as a value, since the crystal would distort.", "Holes: the conductivity mass is 0.51, and α uses ⟨√m⟩² = 2.6, over 4 bands. Summed over the polar modes, α is 3.86, and with a mean phonon of 87 meV the length √(ħ/2mω) is 4.1 Å. That is only a few atomic spacings, so the model's values are rough, and the carrier may well trap itself and hop. The polaron is bound by 353 meV, and its mass is 0.69. With the band's anisotropy, the coupling is taken to add to the polaron's mass as α = 1.65 would in a round band. The bands' mixing, which is left out, would make the polaron heavier. By direction and band, the masses run from about 1.1 to 30 or more, so one mass stands for them only roughly. None of these numbers for the holes counts as a value, since the crystal would distort, and since in some directions their band turns back short of the energy at which its mass is fitted, which can make the conductivity mass several times too light."]}, "run_times": {"this_property": ["r²SCAN DFPT Γ-point phonons, permittivity and Born charges with their ground state (18 atoms, 64 k-points, further k-points of its own for the field's response): 70 s on 16 vCPUs (Intel Xeon).", "r²SCAN single point with band energies (18 atoms, 36 k-points, bands at 49 k-points): 9 s on 16 vCPUs (Intel Xeon).", "Together these used 21 vCPU-minutes."]}}